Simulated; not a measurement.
{"formula": "K2OsF6", "space_group": "P-3m1", "property": "refractive index and optical absorption", "method": {"name": "r²SCAN by independent particles, moved to HSE06's gap, without excitons, local fields, phonons or spin–orbit coupling", "program": "dft", "known_error": "In our test on PbTe, whose gap spin–orbit coupling nearly closes, this method falsely made it a solar cell of 28% efficiency."}, "notes": ["Spin–orbit coupling, which is left out, may change the gap and this spectrum.", "The onsets share the error of HSE06's gap. In our one test on a magnet of a 4d or 5d metal HSE06's gap was about 2 eV wider than the measured one, and in 44 magnetic insulators of 3d metals it missed by 0.7 eV on average.", "The remaining notes are on the crystal's structure and ground state.", "With spin–orbit coupling a gap in r²SCAN is usually too narrow, so it needn't be nearer the real one than the gap without.", "The magnetic orders were compared without spin–orbit coupling, which is strong on Os, and can change which is lowest.", "r²SCAN can choose the wrong magnetic order, or give one to a crystal that really has none."], "caution": "Some of these results are doubtful; see the notes after them.", "values": {"refractive_index_at_long_wavelengths": 1.56, "electronic_permittivity": 2.43, "refractive_index_at_589_nm": 1.58, "refractive_index_at_589_nm_by_polarisation": {"across c": 1.6, "along c": 1.55}, "birefringence_at_long_wavelengths": 0.031, "birefringence_at_589_nm": 0.054, "abbe_number": null, "onset_of_direct_absorption_at_1_per_μm_eV": 2.33, "onset_above_band_gap_eV": 0.05, "onset_of_direct_absorption_at_10_per_μm_eV": 6.77, "direct_absorption_at_589_nm_per_μm": 0, "efficiency_of_an_ideal_solar_cell_0.5_μm_thick_by_direct_absorption_percent": 3.2}, "structure": {"cell": {"a": 5.873, "c": 4.439}, "sites": [["K", "2d", "1/3", "2/3", 0.2891], ["Os", "1a", 0, 0, 0], ["F", "6i", 0.1652, 0.8348, 0.7767]], "relaxed_in": "r²SCAN", "starting_structure": "a calculated one, made by putting other elements into a structure from the Materials Project or the Crystallography Open Database and relaxing it with the learned potential PET-OMat"}, "ground_state": {"method": "r²SCAN", "program": "dft", "energy_above_hull_meV_per_atom": 0, "magnetic_order": "antiferromagnetic", "kind_of_order_is_decided_in_this_method": false}, "notes_on_the_results": {"notes": ["Spin–orbit coupling takes much of r²SCAN's gap, so this spectrum, which lacks it, may be far from the real one.", "Every transition is moved up by 1.54 eV, which makes the least direct gap 2.31 eV, as in HSE06. The band gap in HSE06 is 2.28 eV, and without phonons nothing is absorbed between the two.", "The transition across r²SCAN's least direct gap is forbidden or nearly so: its Kane energy 2|p|²/m is under 0.01 eV. No transition at that point up to 3.0 eV higher has a mean Kane energy of 1 eV.", "Some polarisation reaches 1 per μm at 2.31 eV, but from 3.00 to 3.73 eV none does, and only at 3.79 eV do they all. By axis, it is first reached at 2.32 eV across c and 3.79 eV along c. In between, the strongest absorption falls back to 0.00 per μm, at 2.58 eV.", "Up to 9 eV, the mean ε₂, smoothed by 0.1 eV, has peaks of 0.14 at 3.8 eV, 1.4 at 6.9 eV, 1.8 at 7.5 eV and 0.44 at 8.4 eV.", "The mean index doesn't rise from 656 nm to 486, where it is 1.57 and 1.57, so it has no Abbe number.", "Sunlight (AM1.5G) offers 9.3 mA/cm² above the band gap of 2.28 eV, of which a film 500 nm thick on a mirror, with no reflection at its front, absorbs 1.8. With only the radiative loss of a perfect absorber with that gap, a film's efficiency would be 3.2%. That is as uncertain as the absorption near the edge.", "The shift exceeds the gap that it corrects, so the strength of the absorption near the edge is uncertain. Where that absorption is strong, the index is uncertain too, even at long wavelengths. In a magnet one shift for all transitions is crude, and those within an ion's own shell, which colour many such crystals, are missing. If p, d or f levels of Os form a band edge, spin–orbit coupling mixes them, which can brighten a weak or forbidden transition, though not one that parity forbids, and can shrink the spread between polarisations.", "The order of its spins splits polarisations that the given structure makes alike, so the spread of the onsets is unsure, and the birefringence may owe something to that order.", "A weaker band lies below the main absorption, and the onset at 1 per μm may be either's.", "The remaining notes are on the crystal's structure and ground state.", "Learned potentials relaxed some other structures of this formula and put them higher, and DFT didn't calculate them, so one may still be lower.", "The magnetic order is undecided, since the lowest states are too close to rank with confidence.", "The gap depends on the order: in r²SCAN and on the same k-points, another state, with a net moment of 2.0 μB per formula unit, has a gap that is 0.08 eV narrower.", "Without a U, the gap in r²SCAN of a compound with moments on an open d shell can be several times too narrow.", "By the formula's charges, its Os has four 5d electrons, and in an octahedron spin–orbit coupling usually leaves such an ion with no moment (J = 0). So the real crystal may well have no moments on Os, and no order of them. In our tests K₂OsBr₆ and Ba₂YIrO₆ kept their moments even with the coupling, though both are really non-magnetic (Warzanowski et al., doi:10.1103/PhysRevB.108.125120, 2023; and Hammerath et al., arXiv:1707.06027, 2017)."]}, "run_times": {"this_property": ["HSE06 single point with band energies (18 atoms, 30 k-points, bands at 6 k-points, spin-polarised): 31 s on 16 vCPUs (AMD EPYC).", "r²SCAN single point with independent-particle optics (18 atoms, 240 k-points, 60-point k-mesh for the optics, 143 bands, k·p interpolation between the k-points, spin-polarised): 53 s on 16 vCPUs (Intel Xeon).", "r²SCAN single point with independent-particle optics (18 atoms, 240 k-points, 1 k-point for the optics, 34 empty bands, spin-polarised): 51 s on 16 vCPUs (Intel Xeon).", "Together these used 36 vCPU-minutes."]}}